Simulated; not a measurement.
{"material": "amorphous Sn₅₂In₂₆Ga₂₂ oxide", "nominal_atomic_percent": {"Ga": 7.97, "In": 9.42, "O": 63.77, "Sn": 18.84}, "how_its_cells_were_made": "The learned potential PET-MAD-S 1.6 cooled 6 melts of about 101 atoms (starting temperature 3500 to 4000 K) at 78 to 250 K/ps, with its pressure corrected to DFT's, to 45% of their starting temperature, and then to 300 K in a few ps. VASP, in r²SCAN+rVV10 without spin, then relaxed each glass's atoms and volume at 0 K. Springs kept the hot anions from pairing. So fast a quench leaves more disorder than a real glass has, and the composition may really crystallise or unmix.", "cell": "Number 3 of 6. One cell's values scatter about the glass's.", "atoms_in_the_cell": {"Ga": 8, "In": 8, "O": 62, "Sn": 19}, "structure": {"method": "A learned potential's quench, last relaxed in r²SCAN+rVV10 by our DFT code.", "cubic_cell_side_angstrom": 10.75, "positions_angstrom": {"Ga": [[5.57, 9.41, 5.99], [5.95, 6.51, 7.74], [8.45, 1.29, 2.08], [4.27, 3.6, 3.43], [6.67, 2.29, 4.5], [8.17, 8.64, 4.33], [7.16, 3.14, 10.6], [7.96, 9.14, 0.93]], "In": [[2.11, 9.9, 1.26], [5.47, 5.25, 1.33], [0.97, 10.08, 5.24], [10.03, 10.27, 9.88], [8.59, 0.06, 6.9], [5.36, 8.92, 2.22], [10.04, 3.57, 8.75], [1.84, 4.56, 0.8]], "O": [[1.54, 6.48, 1.62], [9.77, 6.64, 2.55], [5.34, 6.79, 2.87], [6.62, 6.95, 9.31], [10.2, 6.81, 5.91], [1.02, 2.69, 4.74], [7.72, 0.11, 8.73], [2.59, 3.73, 7.49], [9.87, 1.49, 3.25], [9.98, 8.96, 4.37], [3.43, 8.3, 1.74], [10.33, 0.68, 6.05], [1.83, 8.21, 4.07], [8.14, 4.04, 9.33], [6.26, 9.31, 0.25], [2.84, 0.41, 5.72], [5.03, 2.53, 7.91], [6.82, 5.26, 6.58], [0.19, 9.18, 1.09], [8.91, 7.92, 10.67], [7.37, 9.68, 5.63], [7.81, 6.81, 4.68], [5.71, 4.3, 10.22], [1.63, 6.29, 7.32], [3.18, 2.18, 2.84], [4.07, 0.18, 10.07], [5.37, 3.16, 1.88], [1.52, 9.04, 7.06], [9.9, 3.87, 6.69], [7.43, 8.89, 2.67], [3.76, 8.39, 9.01], [0.39, 3.74, 2.04], [10.35, 1.5, 9.16], [9.31, 6.17, 8.15], [9.67, 9.22, 8.08], [3.26, 2.78, 10.52], [1.4, 1.21, 1.01], [4.28, 0.04, 1.99], [4.93, 10.26, 7.53], [8.77, 0.03, 0.76], [9.05, 4.28, 4.18], [7.97, 2.01, 5.76], [5.65, 7.6, 6.29], [1.03, 3.68, 9.78], [4.77, 9.46, 4.31], [3.85, 6.2, 4.93], [1.41, 5.58, 4.27], [3.52, 3.58, 5.14], [6.0, 4.14, 4.14], [9.98, 5.44, 0.19], [8.44, 2.97, 1.22], [5.06, 1.52, 5.06], [0.92, 7.37, 9.57], [4.3, 5.7, 7.87], [2.45, 1.21, 8.05], [3.51, 4.96, 2.3], [7.55, 5.51, 1.13], [6.29, 1.52, 10.61], [1.76, 0.03, 3.34], [6.97, 1.2, 3.07], [1.5, 10.3, 9.82], [3.27, 5.42, 10.26]], "Sn": [[2.43, 5.05, 5.92], [4.53, 1.66, 0.86], [5.89, 6.1, 4.8], [3.61, 2.1, 6.57], [2.88, 10.01, 8.3], [5.93, 10.58, 9.42], [8.23, 6.05, 9.95], [0.16, 7.17, 4.08], [2.78, 6.75, 8.9], [4.15, 3.95, 8.98], [9.26, 4.66, 2.1], [1.54, 1.71, 9.79], [3.75, 0.42, 3.93], [10.73, 7.28, 0.7], [9.84, 2.47, 5.14], [0.03, 7.62, 7.71], [8.75, 5.43, 6.07], [1.08, 1.99, 2.86], [3.01, 6.82, 3.11]]}}, "density": {"method": "The volume that VASP's r²SCAN+rVV10 gave after the learned potential's quench.", "known_error": "It was 4% from the measured density (root mean square) in 45 oxide glasses and dense films.", "g_per_cm3": 6.31}, "thermal_conductivity": {"method": "Calculated by the harmonic theory of Allen and Feldman, in r²SCAN+rVV10 without spin, by our plane-wave PAW DFT code. That relaxed the cell's atoms again at its volume, to 0.003 eV/Å, and found its force constants by perturbation theory, at 500 eV and Γ. They were interpolated to 4×4×4 wavevectors, with the long-ranged forces of the Born charges. A mode's diffusivity sums its couplings to the others by the heat flux, and we gave that sum's delta function a Gaussian's standard deviation of 1.1 meV, which is four spacings of the lower half of the modes. The modes have Bose–Einstein statistics, and the structure is frozen at every temperature. Anharmonicity, the long free paths of sound waves, any electrons' heat and a film's interfaces are left out.", "known_error": "It usually reads low, and it failed its check on films. For about 55 bulk oxide glasses at room temperature, it gave a median 0.8 of the measured value, and 0.65 to 1.1 for eight in ten. About a quarter of those were measured as diffusivities, which we multiplied by our own heat capacities. For 19 oxide and nitride films the median was 0.8 too, but that range was 0.5 to 1.6, and it predicted the changes between one laboratory's films no better than assuming none. In–Zn and In–Ga–Zn oxides read 0.45 to 0.75, and no oxide of Hf or Zr could be checked. Other temperatures are nearly unchecked, and the cold values can be much lower still, as Si₃N₄'s was at 100 K.", "at_300_k_w_per_m_k": 0.73, "along_x_y_and_z_at_300_k_w_per_m_k": [0.757, 0.67, 0.763], "by_temperature_w_per_m_k": {"100 K": 0.405, "150 K": 0.534, "200 K": 0.623, "250 K": 0.686, "300 K": 0.73, "400 K": 0.785, "500 K": 0.815, "600 K": 0.833}}, "dielectric_response": {"method": "Perturbation theory in r²SCAN+rVV10 by our DFT code, on a shifted 2×2×2 mesh, with the ions' part from the harmonic modes at Γ. One soft mode can dominate that part in a cell.", "known_error": "These weren't themselves checked against measurements. In 356 oxide cells both constants were a median 2% above those of a method in VASP, whose static constant erred by about 25% against measured oxides. That one was 1.6 to 1.8 times too high for five of nine films with much La or Zr, and only 0.4 to 0.6 of the four highest measured constants, those of Nb₂O₅, SrTa₂O₆, LaLuO₃ and a bismuth borate.", "electronic_dielectric_constant": 4.14, "static_dielectric_constant": 13.4, "mean_born_charges_e": {"Ga": 2.97, "In": 3.41, "O": -2.06, "Sn": 4.02}}, "notes_on_the_results": {"remarks": ["1 of the 6 melts showed Bragg peaks at first, and ended amorphous only when cooled again, faster."]}, "run_times": ["r²SCAN+rVV10 relaxation, perturbation theory with a field and Allen–Feldman sums in our DFT code (97 atoms): 497 s on 16 vCPUs (AMD EPYC)."]}